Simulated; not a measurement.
{"formula": "NaBaEuSi3O9", "space_group": "P2_12_12_1", "property": "band gap and magnetic moments under pressure", "method": {"name": "r²SCAN, from cells of slightly less and more volume with the shape and atoms relaxed, at 0 K", "program": "dft", "known_error": "In our tests of r²SCAN on nine mostly stiff crystals without moments, the gap's dE/d ln V was on average 1.0 eV from the measured one and its dE/dP 7 meV per GPa, though a soft crystal's error per GPa can be many times that, and those tests say nothing of a magnet's slopes."}, "notes": ["The remaining notes are on the crystal's structure and ground state.", "r²SCAN puts Eu's filled 4f levels too high, which narrows the gap of a compound of divalent Eu or closes it, and its volume can be 5% too small. It also binds trivalent Eu too weakly, by about 0.6 eV for each Eu atom beyond its usual error, in our test against measurement.", "Beside the open 4f shell of trivalent Ce, Eu or Yb, the gap in r²SCAN usually opens at the 4f levels, and was 4 to 8 times too narrow in our tests on five oxides.", "r²SCAN can choose the wrong magnetic order, or give one to a crystal that really has none."], "caution": "Some of these results are doubtful; see the notes after them.", "values": {"gap_slope_with_pressure_meV_per_GPa": 9.6, "gap_slope_with_log_volume_eV": -0.74, "least_direct_gap_slope_with_log_volume_eV": -0.76, "log_moment_slope_with_log_volume": 0.08, "hydrostatic_bulk_modulus_GPa": 76.8}, "structure": {"cell": {"a": 5.662, "b": 11.47, "c": 12.515}, "sites": [["Na", "4a", 0.0684, 0.2146, 0.1072], ["Ba", "4a", 0.1028, 0.8832, 0.0811], ["Eu", "4a", 0.1147, 0.5301, 0.1388], ["Si", "4a", 0.0963, 0.1506, 0.8588], ["Si", "4a", 0.1025, 0.8022, 0.812], ["Si", "4a", 0.1018, 0.412, 0.8776], ["O", "4a", 0.0129, 0.5039, 0.964], ["O", "4a", 0.0347, 0.5571, 0.5679], ["O", "4a", 0.0878, 0.6786, 0.7424], ["O", "4a", 0.1051, 0.9024, 0.7158], ["O", "4a", 0.1099, 0.2768, 0.9275], ["O", "4a", 0.1285, 0.3126, 0.6143], ["O", "4a", 0.1399, 0.8771, 0.3184], ["O", "4a", 0.1488, 0.5609, 0.3216], ["O", "4a", 0.156, 0.1859, 0.377]], "relaxed_in": "r²SCAN", "starting_structure": "a measured one from the Crystallography Open Database"}, "ground_state": {"method": "r²SCAN", "program": "dft", "energy_above_hull_meV_per_atom": 0, "band_gap_eV": 0.77, "magnetic_order": "ferromagnetic", "kind_of_order_is_decided_in_this_method": false}, "notes_on_the_results": {"notes": ["With 2% less and more volume (steps of 0.02 in ln V), and the shape and atoms relaxed, in the same magnetic order, the pressure changes by +1.61 and −1.46 GPa, which is a bulk modulus of 76.8 GPa. Each 1% of volume changes a by 0.30%, b by 0.41% and c by 0.29%.", "The r²SCAN gap changes by +14 meV when squeezed and by −16 meV when stretched, so dE/d ln V is −0.74 eV and dE/dP is 9.6 meV per GPa.", "The least direct gap changes by +14 meV when squeezed and by −16 meV when stretched, so its dE/d ln V is −0.76 eV and its dE/dP is 9.9 meV per GPa.", "The integral of the spin density's size, which is 0.42 μB per atom, changes by −0.16% when squeezed and by +0.17% when stretched, so d ln m/d ln V is 0.08. The net moment doesn't change.", "A slope of under 1 eV in the volume is within the method's error, so even its sign is unsure.", "The remaining notes are on the crystal's structure and ground state.", "Its Eu has a moment of about 6 μB, which marks it as trivalent, or nearly so. The real trivalent ion has no moment in its ground state, since its orbital moment, which is left out here, cancels its spin. r²SCAN also puts its one empty majority-spin 4f level at or just above the Fermi level, which closes any real gap or makes it far too narrow.", "The magnetic order is undecided, since the lowest states are too close to rank with confidence."]}, "run_times": {"this_property": ["r²SCAN relaxation in a fixed cell, 6 runs (60 atoms, 60 k-points, spin-polarised): from 2.4 min (3 steps) to 10 min (6 steps) on 16 vCPUs, summing to 40 min.", "r²SCAN single point with band energies, 3 runs (60 atoms, 60 k-points, spin-polarised): from 2.6 min (bands at 21 k-points) to 5.1 min (bands at 20 k-points) on 16 vCPUs (Intel Xeon), summing to 11 min.", "Together these used 14 vCPU-hours."]}}